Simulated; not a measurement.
{"series": "Capture at the levels of Ge_Ga–S_O in β-Ga₂O₃", "what_changes": "the charge", "about": "These values are gathered from the members' own records, and the series may have further members that aren't given here. A pair of members is compared in the methods that have both. The methods disagree on it if two put it in opposite orders, each by more than any stated margin, and it's otherwise too close to tell if one is within that margin. Signs are counted likewise. A percentage is null where the mean size is within the margin. Agreement between methods doesn't show that they're right.", "quantities": [{"quantity": "the level above the valence band, in eV", "methods_and_checks": ["DFT, in supercells of 120 to 224 sites, with the screened hybrid HSE06, r²SCAN with 1/ε∞ of exact exchange (DD-r²SCAN), the middle-range hybrid HISS and plain r²SCAN. Each has its own band edges and its own curves, along the line between the two charges' minima. A small v is a vacancy. HSE06's levels passed their lab check, missing 55 measured ones, mostly in Si, Ge and GaN, by 0.13 eV on average (10% of the gap), while HISS's and r²SCAN's failed it. HSE06's differences within a host missed by 0.14 eV, nearly their own mean size, its only three in oxides were about 0.4 eV too shallow, and no gate oxide or silicon nitride was checked."], "members": [{"member": "(+3/+2)", "note": "It lies on site 1 of O's 3 kinds (3 Ga at a mean 1.91 Å in the crystal) and site 2 of Ga's 2 kinds (6 O at a mean 2.00 Å in the crystal). +2 is never the stable charge. Its own record has further notes.", "HSE06": 1.71, "DD-r²SCAN": 2.31, "r²SCAN": 0.56}, {"member": "(+2/+1)", "note": "It lies on site 1 of O's 3 kinds (3 Ga at a mean 1.91 Å in the crystal) and site 2 of Ga's 2 kinds (6 O at a mean 2.00 Å in the crystal). +2 is never the stable charge. Its own record has further notes. It's outside the gap in r²SCAN.", "HSE06": 0.61, "DD-r²SCAN": 1.23, "r²SCAN": -0.07}], "agreement": {"margin": 0.03, "all methods": {"on_each_pair's_order": {"disagree": 0}}, "DD-r²SCAN against HSE06": {"on_each_member's_sign": {"disagree": 0}, "on_each_pair's_order": {"disagree": 0}, "mean_difference": 0.61, "mean_absolute_difference_as_percent_of_the_mean_size": 52.6, "mean_absolute_difference_in_changes_between_members_as_percent_of_their_mean_size": 1.8}, "r²SCAN against HSE06": {"on_each_pair's_order": {"disagree": 0}, "mean_difference": -0.915, "mean_absolute_difference_as_percent_of_the_mean_size": 78.9, "mean_absolute_difference_in_changes_between_members_as_percent_of_their_mean_size": 42.7}}}, {"quantity": "the mean of the two charges' relaxation energies, in eV", "methods_and_checks": ["DFT, in supercells of 120 to 224 sites, with the screened hybrid HSE06, r²SCAN with 1/ε∞ of exact exchange (DD-r²SCAN), the middle-range hybrid HISS and plain r²SCAN. Each has its own band edges and its own curves, along the line between the two charges' minima. A small v is a vacancy. These missed their lab check: 20 in HSE06, mostly in GaN, were too large by 0.17 eV on average (53% of their mean), as an offset and not a factor, though changes within a host were good to 28%."], "members": [{"member": "(+3/+2)", "note": "It lies on site 1 of O's 3 kinds (3 Ga at a mean 1.91 Å in the crystal) and site 2 of Ga's 2 kinds (6 O at a mean 2.00 Å in the crystal). +2 is never the stable charge. Its own record has further notes. HSE06's, DD-r²SCAN's and r²SCAN's rest on an extended curve. In r²SCAN the relaxation energy of Ge_Ga–S_O(+3) is from a calculated point that the curves leave out, where the carrier has partly spread.", "HSE06": 2.61, "DD-r²SCAN": 2.99}, {"member": "(+2/+1)", "note": "It lies on site 1 of O's 3 kinds (3 Ga at a mean 1.91 Å in the crystal) and site 2 of Ga's 2 kinds (6 O at a mean 2.00 Å in the crystal). +2 is never the stable charge. Its own record has further notes. r²SCAN's rests on an extended curve.", "HSE06": 1.07, "DD-r²SCAN": 1.05, "r²SCAN": 0.77}]}, {"quantity": "the classical barrier to capturing an electron, in eV, where the level is in the gap and the curves give one under 2.5", "methods_and_checks": ["DFT, in supercells of 120 to 224 sites, with the screened hybrid HSE06, r²SCAN with 1/ε∞ of exact exchange (DD-r²SCAN), the middle-range hybrid HISS and plain r²SCAN. Each has its own band edges and its own curves, along the line between the two charges' minima. A small v is a vacancy. These missed their lab check: half of 16 in HSE06 were 0.12 to 2.3 eV where the measured activation energy is under 0.09, so a high one doesn't show that the real capture is slow."], "members": [{"member": "(+3/+2)", "note": "It lies on site 1 of O's 3 kinds (3 Ga at a mean 1.91 Å in the crystal) and site 2 of Ga's 2 kinds (6 O at a mean 2.00 Å in the crystal). +2 is never the stable charge. Its own record has further notes. HSE06's, DD-r²SCAN's and r²SCAN's rest on an extended curve.", "HSE06": 0.0, "DD-r²SCAN": 0.04, "r²SCAN": 0.0}, {"member": "(+2/+1)", "note": "It lies on site 1 of O's 3 kinds (3 Ga at a mean 1.91 Å in the crystal) and site 2 of Ga's 2 kinds (6 O at a mean 2.00 Å in the crystal). +2 is never the stable charge. Its own record has further notes."}]}, {"quantity": "the classical barrier to capturing a hole, in eV, where the level is in the gap and the curves give one under 2.5", "methods_and_checks": ["DFT, in supercells of 120 to 224 sites, with the screened hybrid HSE06, r²SCAN with 1/ε∞ of exact exchange (DD-r²SCAN), the middle-range hybrid HISS and plain r²SCAN. Each has its own band edges and its own curves, along the line between the two charges' minima. A small v is a vacancy. These missed their lab check: half of 16 in HSE06 were 0.12 to 2.3 eV where the measured activation energy is under 0.09, so a high one doesn't show that the real capture is slow."], "members": [{"member": "(+3/+2)", "note": "It lies on site 1 of O's 3 kinds (3 Ga at a mean 1.91 Å in the crystal) and site 2 of Ga's 2 kinds (6 O at a mean 2.00 Å in the crystal). +2 is never the stable charge. Its own record has further notes."}, {"member": "(+2/+1)", "note": "It lies on site 1 of O's 3 kinds (3 Ga at a mean 1.91 Å in the crystal) and site 2 of Ga's 2 kinds (6 O at a mean 2.00 Å in the crystal). +2 is never the stable charge. Its own record has further notes. DD-r²SCAN's rests on an extended curve.", "HSE06": 0.03, "DD-r²SCAN": 0.02}]}]}